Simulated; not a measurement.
{"formula": "CsNaAl2Br8", "space_group": "R-3", "property": "relaxed structure and formation energy", "method": {"name": "r²SCAN+rVV10", "program": "dft"}, "notes": ["A learned potential took the relaxation's first steps, and DFT finished it. No distortion of lower symmetry was looked for, except any that an order of spins or orbitals brings, so the crystal may be unstable against one.", "The hull is built from a list of measured and predicted phases of these elements, in the same method. Most of those were relaxed by a learned potential and then loosely by DFT, which in a few left the potential's cell as it was.", "A label such as Br1 counts that element's sites, in the structure's order.", "The formation energy is relative to bcc Cs, bcc Na, fcc Al and solid Br₂.", "Our list of phases has no other structure of this formula, so none was compared.", "The gap of a halide in r²SCAN+rVV10 is typically 25 to 35% too narrow, by our tests."], "structure": {"cell": {"a": 6.786, "c": 29.089}, "sites": [["Cs", "3a", 0, 0, 0], ["Na", "3b", 0, 0, 0.5], ["Al", "6c", 0, 0, 0.251], ["Br", "6c", 0, 0, 0.3303], ["Br", "18f", 0.0005, 0.3535, 0.4408]], "relaxed_in": "r²SCAN+rVV10", "before_relaxation": {"source": "a calculated one from the Alexandria database", "space_group": "R-3", "cell": {"a": 7.027, "c": 31.051}, "sites": [["Cs", "3a", 0, 0, 0], ["Na", "3b", 0, 0, 0.5], ["Al", "6c", 0, 0, 0.2489], ["Br", "6c", 0, 0, 0.324], ["Br", "18f", 0.0109, 0.3585, 0.441]]}}, "values": {"formation_energy_eV_per_atom": -1.558, "energy_above_hull_meV_per_atom": 0, "cohesive_energy_eV_per_atom": 3.33, "band_gap_eV": 5.06, "gap_is_direct": false, "least_direct_gap_eV": 5.07, "density_g_per_cm3": 3.65, "volume_Å3_per_atom": 32.22, "magnetic_order": "none", "dimensions_of_bonding": 3, "is_polar": false, "nearest_neighbours_Å": {"Al–Br": 2.31, "Na–Br": 2.95, "Cs–Br": 3.82}, "neighbours": {"Cs": "12 Br (6 at 3.82 and 6 at 3.92 Å) [CsBr₁₂ cuboctahedron]", "Na": "6 Br at 2.95 Å [NaBr₆ octahedron]", "Al": "4 Br at 2.31 Å [AlBr₄ tetrahedron]", "Br1": "1 Al at 2.31 Å and 3 Cs at 3.92 Å", "Br2": "1 Al at 2.31 Å, 1 Na at 2.95 Å and 1 Cs at 3.82 Å"}, "lowest_mixture_of_other_formulas": [{"formula": "NaAlBr4", "space_group": "Pnma", "share_of_atoms": 0.5, "formation_energy_eV_per_atom": -1.466, "structure_is_from": "the Materials Project"}, {"formula": "CsAlBr4", "space_group": "P2_12_12_1", "share_of_atoms": 0.5, "formation_energy_eV_per_atom": -1.634, "structure_is_by_analogy": true}], "energy_above_that_mixture_meV_per_atom": -8}, "notes_on_the_results": {"notes": ["Through its 6 Br, Na shares corners with 6 Al. Through its 4 Br, Al shares corners with 3 Na. That count leaves out Cs.", "The CsAlBr₄ in the mixture lies 5 meV per atom below a measured form, which is in space group Pnma (COD 1557179).", "No moments survive from a start with parallel spins.", "The band gap is indirect, from a point near k = (0.2, 0.36, 1.01) to Γ. The least direct gap lies at Γ. Here k is in the reciprocal axes of the conventional cell."], "on_the_method": {"known_error": "On compounds with a large volume per atom in our tests, it missed measured formation enthalpies by 0.06 eV per atom and volumes by 1.7% on average. Its competing phases and elements may have used any of our builds. Put on one zero, their energies agreed within 0.13 meV per atom in nine of ten, but about one magnetic run in fifty ended in another state."}}, "run_times": {"relaxation_and_ground_state": ["The learned potential PET-MAD, first guess at the structure, which DFT may not use (12 atoms): 12 s on 4 vCPUs (Intel Xeon).", "r²SCAN+rVV10 single point, 2 runs (12 atoms): 8 s (25 k-points, spin-polarised) and 17 s (108 k-points) on 4 vCPUs.", "r²SCAN+rVV10 relaxation (12 atoms, 25 k-points, 6 steps): 16 s on 16 vCPUs (AMD EPYC).", "r²SCAN+rVV10 single point with band energies, 2 runs (12 atoms, 32 k-points): 9 s (bands at 50 k-points) and 11 s (bands at 33 k-points) on 16 vCPUs (Intel Xeon).", "Together these used 12 vCPU-minutes."]}}